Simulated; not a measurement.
{"formula": "BaSn2VF8", "space_group": "P-1", "property": "refractive index and optical absorption", "method": {"name": "r²SCAN+U by independent particles, moved to HSE06's gap, without excitons, local fields, phonons or spin–orbit coupling", "program": "dft", "known_error": "We have no test on magnets, and in our tests on 54 other crystals with direct gaps over 1.2 eV, it missed the refractive index measured below the gap by 3% on average."}, "notes": ["In a magnet one shift for all transitions is crude, and those within an ion's own shell, which colour many such crystals, are missing.", "HSE06 can hold up moments and open a false gap in a compound that is really a metal, as many with one d electron or a mixed valence are.", "The onsets share the error of HSE06's gap. In our tests on 44 magnetic insulators of 3d metals, HSE06 missed the measured gap, mostly an edge of absorption, by 0.7 eV on average, and was usually too wide.", "The remaining notes are on the crystal's structure and ground state.", "In our tests on five chlorides and bromides, the gap in r²SCAN with a U was up to 1.5 eV too narrow. We have tested no fluoride, whose gap may be several eV too narrow.", "r²SCAN+U can choose the wrong magnetic order, or give one to a crystal that really has none."], "caution": "Some of these results are doubtful; see the notes after them.", "structure": {"cell": {"a": 4.917, "b": 5.53, "c": 7.271, "alpha": 85.18, "beta": 91.17, "gamma": 84.99}, "sites": [["Ba", "1a", 0, 0, 0], ["Sn", "2i", 0.4878, 0.454, 0.7175], ["V", "1b", 0, 0, 0.5], ["F", "2i", 0.1307, 0.7343, 0.7212], ["F", "2i", 0.1537, 0.2547, 0.6653], ["F", "2i", 0.3159, 0.9301, 0.3205], ["F", "2i", 0.4365, 0.2759, 0.9789]], "relaxed_in": "r²SCAN+U (U = 1 eV on V)", "starting_structure": "a calculated one from the Alexandria database"}, "values": {"refractive_index_at_long_wavelengths": 1.77, "electronic_permittivity": 3.14, "refractive_index_at_589_nm": 1.87, "refractive_index_at_589_nm_by_polarisation": {"at 39° from a": 1.69, "at 43° from b": 1.78, "nearly perpendicular to the ab plane": 2.1}, "birefringence_at_long_wavelengths": 0.294, "birefringence_at_589_nm": 0.409, "abbe_number": null, "onset_of_direct_absorption_at_1_per_μm_eV": 2.28, "onset_above_band_gap_eV": 0.29, "onset_of_direct_absorption_at_10_per_μm_eV": 3.92, "direct_absorption_at_589_nm_per_μm": 0.031, "efficiency_of_an_ideal_solar_cell_0.5_μm_thick_by_direct_absorption_percent": 10.8}, "ground_state": {"method": "r²SCAN+U", "program": "dft", "energy_above_hull_meV_per_atom": 88, "magnetic_order": "ferromagnetic", "kind_of_order_is_decided_in_this_method": false}, "notes_on_the_results": {"notes": ["Every transition is moved up by 0.81 eV, which makes the least direct gap 2.06 eV, as in HSE06. The band gap in HSE06 is 1.99 eV, and without a phonon or the flip of a spin nothing is absorbed between the two.", "The transition across r²SCAN+U's least direct gap, at Γ, is forbidden or nearly so: its Kane energy 2|p|²/m is under 0.01 eV. The first transition at that point whose mean Kane energy is 1 eV or more lies 2.08 eV higher.", "Some polarisation reaches 1 per μm at 2.25 eV, and at 2.39 eV all of them do, a spread of 0.14 eV. The first polarisation lies at 30° from c and the last at 39° from a, 82° apart.", "Up to 9 eV, the mean ε₂, smoothed by 0.1 eV, has peaks of 0.30 at 2.5 eV, 4.4 at 4.2 eV and 2.6 at 7.8 eV.", "Light of 589 nm lies above the direct gap, so the index there is the real part of a complex one, which we haven't tested and which can change fast with the wavelength. The mean index rises by 0.0040 from 656 to 486 nm, for an Abbe number of 214.8, which doesn't count, since the crystal absorbs at or near those wavelengths.", "Sunlight (AM1.5G) offers 14.7 mA/cm² above the band gap of 1.99 eV, of which a film 500 nm thick on a mirror, with no reflection at its front, absorbs 7.0 by direct transitions. With only the radiative loss of a perfect absorber with that gap, a film's efficiency would be 10.8%.", "The remaining notes are on the crystal's structure and ground state.", "The magnetic order is undecided, since the lowest states are too close to rank with confidence."]}, "run_times": {"this_property": ["HSE06 single point with band energies (12 atoms, 40 k-points, bands at 5 k-points, spin-polarised): 39 s on 16 vCPUs (AMD EPYC).", "r²SCAN+U single point with independent-particle optics (12 atoms, 224 k-points, 106 bands, k·p interpolation between the k-points, spin-polarised): 64 s on 16 vCPUs (AMD EPYC).", "r²SCAN+U single point with independent-particle optics (12 atoms, 224 k-points, 1 k-point for the optics, 27 empty bands, spin-polarised): 56 s on 16 vCPUs (AMD EPYC).", "Together these used 42 vCPU-minutes."]}}